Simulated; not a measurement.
{"formula": "Ba4IrGa3", "space_group": "Pmm2", "property": "relaxed structure and formation energy", "method": {"name": "r²SCAN", "program": "dft", "known_error": "On alloys and other crystals with few anions or none in our tests, it missed measured formation enthalpies by 0.05 eV per atom and volumes by 1.5% on average. Its competing phases and elements may have used any of our builds. Put on one zero, their energies agreed within 0.13 meV per atom in nine of ten, but about one magnetic run in fifty ended in another state."}, "notes": ["A learned potential took the relaxation's first steps, and DFT finished it. No distortion of lower symmetry was looked for, except any that an order of spins or orbitals brings, so the crystal may be unstable against one.", "The values with spin–orbit coupling rest on a further run, with no atom moved. All the others leave it out.", "The hull is built from a list of measured and predicted phases of these elements, in the same method. Most of those were relaxed by a learned potential and then loosely by DFT, which in a few left the potential's cell as it was.", "In our tests the cohesive energies of 22 transition metals missed by 0.4 eV per atom on average, and a compound carries its elements' errors in proportion.", "The states at the Fermi level are averaged over about 0.1 eV.", "A label such as Ba1 counts that element's sites, in the structure's order.", "The formation energy is relative to bcc Ba, fcc Ir and α-Ga.", "Our list of phases has no other structure of this formula, so none was compared."], "structure": {"cell": {"a": 4.502, "b": 5.022, "c": 11.832}, "sites": [["Ba", "1a", 0, 0, 0], ["Ba", "1b", 0, 0.5, 0.4719], ["Ba", "1c", 0.5, 0, 0.7011], ["Ba", "1d", 0.5, 0.5, 0.1967], ["Ir", "1a", 0, 0, 0.2979], ["Ga", "1b", 0, 0.5, 0.7929], ["Ga", "1c", 0.5, 0, 0.3851], ["Ga", "1d", 0.5, 0.5, 0.9005]], "relaxed_in": "r²SCAN", "before_relaxation": {"source": "a calculated one from the Alexandria database", "space_group": "Pmm2", "cell": {"a": 4.53, "b": 5.039, "c": 11.968}, "sites": [["Ba", "1a", 0, 0, 0], ["Ba", "1b", 0, 0.5, 0.4768], ["Ba", "1c", 0.5, 0, 0.7039], ["Ba", "1d", 0.5, 0.5, 0.2001], ["Ir", "1a", 0, 0, 0.2991], ["Ga", "1b", 0, 0.5, 0.7943], ["Ga", "1c", 0.5, 0, 0.3891], ["Ga", "1d", 0.5, 0.5, 0.904]]}}, "values": {"formation_energy_eV_per_atom": -0.428, "energy_above_hull_meV_per_atom": 48, "cohesive_energy_eV_per_atom": 3.4, "band_gap_eV": 0.0, "states_at_fermi_level_per_eV_per_atom": 0.79, "unenhanced_sommerfeld_coefficient_mJ_per_K2_per_mol_of_atoms": 1.87, "density_g_per_cm3": 5.9, "volume_Å3_per_atom": 33.44, "magnetic_order": "none", "formation_energy_with_spin_orbit_eV_per_atom": -0.422, "band_gap_with_spin_orbit_eV": 0.0, "states_at_fermi_level_with_spin_orbit_per_eV_per_atom": 0.78, "dimensions_of_bonding": 3, "is_polar": true, "nearest_neighbours_Å": {"Ir–Ga": 2.48, "Ga–Ga": 2.59, "Ba–Ir": 3.25, "Ba–Ga": 3.36}, "neighbours": {"Ba1": "6 Ga (2 at 3.51 and 4 at 3.57 Å), 1 Ir at 3.52 Å and 6 Ba (4 at 4.10 and 2 at 4.19 Å)", "Ba2": "2 Ir at 3.25 Å, 5 Ga (4 at 3.53 and 1 at 3.80 Å) and 6 Ba (2 at 3.96 and 4 at 4.33 Å)", "Ba3": "7 Ga (2 at 3.45, 4 at 3.54 and 1 at 3.74 Å) and 6 Ba (2 at 4.19 and 4 at 4.33 Å)", "Ba4": "3 Ga (2 at 3.36 and 1 at 3.50 Å), 4 Ir at 3.58 Å and 6 Ba (2 at 3.96 and 4 at 4.10 Å)", "Ir": "2 Ga at 2.48 Å (131° apart) and 7 Ba (2 at 3.25, 1 at 3.52 and 4 at 3.58 Å)", "Ga1 and Ga3": "2 Ga at 2.59 Å (121° apart) and 7 Ba at 3.45 to 3.80 Å", "Ga2": "2 Ir at 2.48 Å (131° apart) and 7 Ba (2 at 3.36, 4 at 3.53 and 1 at 3.74 Å)"}, "lowest_mixture_of_other_formulas": [{"formula": "Ba8Ga7", "space_group": "P2_13", "share_of_atoms": 0.536, "formation_energy_eV_per_atom": -0.468, "structure_is_from": "the Materials Project"}, {"formula": "Ba2IrGa", "space_group": "R3m", "share_of_atoms": 0.405, "formation_energy_eV_per_atom": -0.464, "structure_is_from": "OQMD"}, {"formula": "BaIr2Ga2", "space_group": "Fddd", "share_of_atoms": 0.059, "formation_energy_eV_per_atom": -0.648, "structure_is_from": "OQMD"}], "energy_above_that_mixture_meV_per_atom": 48}, "notes_on_the_results": {"notes": ["No moments survive from a start with parallel spins. The first, coarse run had moments, which died in the relaxation."]}, "run_times": {"relaxation_and_ground_state": ["The learned potential PET-MAD, first guess at the structure, which DFT may not use (8 atoms): 14 s on 4 vCPUs (AMD EPYC).", "r²SCAN single point, 4 runs (8 atoms): from 14 s (120 k-points, light settings) to 33 s (336 k-points) on 4 vCPUs (Intel Xeon), summing to 1.8 min.", "r²SCAN relaxation, 2 runs (8 atoms, 168 k-points, spin-polarised, 6 steps): 45 to 46 s each on 16 vCPUs (AMD EPYC).", "r²SCAN single point with band energies (8 atoms, 168 k-points, bands at 177 k-points): 15 s on 16 vCPUs (AMD EPYC).", "r²SCAN single point with density of states (8 atoms, 72 k-points, 576-point k-mesh for the density of states): 26 s on 4 vCPUs (Intel Xeon).", "r²SCAN+SOC single point with density of states (8 atoms, 72 k-points, 576-point k-mesh for the density of states): 39 s on 16 vCPUs (AMD EPYC).", "Together these used 48 vCPU-minutes."]}}